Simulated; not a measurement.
{"formula": "FePd3Pt2", "space_group": "Cmmm", "property": "phonon-limited electrical resistivity", "method": {"name": "Harmonic phonons and their coupling to each spin's electrons by linear response in PBEsol, without spin–orbit coupling, and then the Boltzmann equation with the spins held in the ground state's order, whose result our own script scales to the converged plasma energies", "program": "dft", "known_error": "It leaves out magnons and disorder of the spins, and in our tests it gave 0.24 to 0.79 times the measured resistivities of seven magnets that are ordered at 300 K, and Fe's current a polarisation of 21%, against 77% measured in a film (arXiv:2412.20531)."}, "notes": ["Pd and Pt are ordered here on sites with like surroundings, over which a real sample may mix them at random. The resistivity is the ordered model's. Scattering by disorder is left out, and can far outweigh the phonons', so the disordered alloy's may be many times higher.", "The mesh of phonons stands for a supercell 11 Å wide.", "The resistivity that is given without an axis is the inverse of the conductivity's mean over directions, any mean free path is a mean too, and each plasma energy a root mean square.", "Magnons and disorder of the spins are left out. They add to the resistivity and mix the two spins' currents, the more so the nearer the ordering temperature is, which isn't calculated here. Spin–orbit coupling, which mixes the spins, is left out too, and may matter with Pt.", "A magnet's phonons are interpolated plainly, with no correction from the mesh for the Fermi surface, which can put λ a fifth or more off.", "These numbers are for spins that are held in order, which can itself make directions differ. If the real crystal orders only below 300 K, or not at all, then at 300 K its current isn't polarised, and any disordered moments may scatter more than the phonons do.", "It's in PBEsol since we don't run r²SCAN's linear response on magnets.", "The remaining notes are on the crystal's structure and ground state.", "r²SCAN can give a metal moments that are too large, or that the real one lacks, and can choose the wrong order."], "caution": "Some of these results are doubtful; see the notes after them.", "values": {"resistivity_300K_microohm_cm": 7.1, "resistivity_by_axis_300K_microohm_cm": {"a": 5.7, "b": 8.3, "c": 8.0}, "current_weighted_mean_free_path_300K_nm": 21, "currents_spin_polarisation_towards_the_majority_percent": 62, "largest_size_of_that_polarisation_along_any_direction_percent": 69, "carriers_by_spin": {"majority": {"plasma_energy_eV": 4.7, "states_at_fermi_level_per_eV_per_atom": 0.33, "electron_phonon_coupling_lambda": 0.18, "transport_electron_phonon_coupling": 0.18}, "minority": {"plasma_energy_eV": 3.2, "states_at_fermi_level_per_eV_per_atom": 0.57, "electron_phonon_coupling_lambda": 0.33, "transport_electron_phonon_coupling": 0.36}}}, "structure": {"cell": {"a": 3.889, "b": 11.56, "c": 3.912}, "sites": [["Fe", "2a", 0, 0, 0], ["Pd", "2c", 0.5, 0, 0.5], ["Pd", "4i", 0, 0.338, 0], ["Pt", "4j", 0, 0.1633, 0.5]], "relaxed_in": "r²SCAN", "starting_structure": "a guess, made by putting other elements into another crystal's structure, and relaxing or resizing it with learned potentials"}, "ground_state": {"method": "r²SCAN", "program": "dft", "energy_above_hull_meV_per_atom": 0, "magnetic_order": "ferromagnetic"}, "notes_on_the_results": {"notes": ["The values aren't for the structure given, but for the one to which it relaxes again in PBEsol, where its volume is 2.4% smaller. The moments within its atoms' spheres are 8% below the ground state's, and its net moment is 4.74 μB per formula unit, against the ground state's 5.00.", "The current is shared between the spins by Ziman's formula, as if only phonons scattered, and no collision flipped a spin. Its polarisation is then +62% in the mean over directions, and runs from +54% to +69% with the direction.", "Any mean free path isn't scaled to the converged plasma energies, and its convergence wasn't checked. With an eighth of the points on the mesh for the Fermi surface, the resistivity differs by up to 5%. For any spin that carries much of the current, the full mesh's density of states is within 3% of the converged one. The phonons' own mesh wasn't refined. The phonons were calculated directly at none of the wavevectors that would double the primitive cell, so an instability there could be missed."]}, "run_times": {"this_property": ["PBEsol single point, 2 runs (6 atoms, spin-polarised): 8 s (120 k-points) and 33 s (972 k-points) on 4 vCPUs (Intel Xeon).", "PBEsol relaxation (6 atoms, 480 k-points, spin-polarised, 5 steps): 15 s on 16 vCPUs (Intel Xeon).", "PBEsol DFPT electron–phonon coupling with its ground state and Boltzmann resistivity (6 atoms, 405 k-points, 15-point q-mesh, 7,680-point fine k- and q-mesh, spin-polarised): 29 min on 60 vCPUs (Intel Xeon).", "Together these used 30 vCPU-hours."]}}